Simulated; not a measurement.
{"formula": "La2Ga3Si", "space_group": "P-6m2", "property": "plasma frequency and Fermi velocity", "method": {"name": "r²SCAN", "program": "The DFT code and BoltzTraP2 26.3.1", "known_error": "In our tests on 28 metals, its plasma frequencies missed the measured ones by 13% in the median and were mostly too high, most of all in the magnets Fe and FeSn, at 1.7 and 2.6 times the measured."}, "notes": ["BoltzTraP2 interpolated the bands from 312 irreducible k-points. The sums over the Fermi surface are at 300 K, without spin–orbit coupling. The plasma frequency is Drude's, unscreened. All electrons are taken to have one mean free path λ, which isn't calculated. Correlations that make electrons heavier are left out."], "structure": {"cell": {"a": 4.238, "c": 8.939}, "sites": [["La", "2g", 0, 0, 0.2516], ["Ga", "1c", "1/3", "2/3", 0], ["Ga", "1d", "1/3", "2/3", 0.5], ["Ga", "1e", "2/3", "1/3", 0], ["Si", "1f", "2/3", "1/3", 0.5]], "relaxed_in": "r²SCAN", "starting_structure": "a calculated one, made by putting other elements into a structure from the Materials Project or the Crystallography Open Database and relaxing it with the learned potential PET-OMat"}, "values": {"plasma_frequency_eV": 3.8, "rms_fermi_velocity_1e5_m_per_s": 5.79, "resistivity_times_mean_free_path_1e-16_ohm_m2": 20.2, "lowest_plasma_frequency_eV": 3.11, "highest_plasma_frequency_eV": 4.11, "resistivity_times_mean_free_path_along_best_axis_1e-16_ohm_m2": 17.7, "resistivity_times_mean_free_path_along_worst_axis_1e-16_ohm_m2": 28.5}, "ground_state": {"method": "r²SCAN", "program": "dft", "energy_above_hull_meV_per_atom": 13, "magnetic_order": "none"}, "notes_on_the_results": {"notes": ["The plasma frequency is 4.11 eV in the ab plane and 3.11 along c, with a root mean square of 3.80. On their own k-mesh, these sums have 0.38 states per eV and atom at the Fermi level.", "The resistivity times λ is 17.7 × 10⁻¹⁶ Ω m² in the ab plane and 28.5 along c, with a harmonic mean of 20.2.", "The remaining notes are on the crystal's structure and ground state.", "The crystal lies 13 meV per atom above another structure of this formula, one from Alexandria in space group Pmm2."]}, "run_times": {"this_property": ["r²SCAN single point with band energies, 2 runs (6 atoms, 405 k-points): 18 s (bands at 64 k-points) and 23 s (bands at 150 k-points) on 4 vCPUs (Intel Xeon).", "r²SCAN single point with band energies, 3 runs (6 atoms, 405 k-points): from 18 s to 19 s (both of those: bands at 320 k-points) on 16 vCPUs (Intel Xeon), summing to 55 s.", "BoltzTraP2, band interpolation and Boltzmann transport, 3 runs (6 atoms, 5 bands): from 3 s (64 irreducible k-points) to 6 s (312 irreducible k-points) on 4 vCPUs (AMD EPYC), summing to 13 s.", "Together these used 18 vCPU-minutes."]}}